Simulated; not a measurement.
{"material": "amorphous Y₀.₆Ge₀.₄O₁.₇ on 4H-SiC", "family": "amorphous insulators on GaN and silicon carbide", "design": {"channel": "4H-SiC", "host": "Y", "guest": "Ge", "share": 0.4, "nitrogen": 0}, "what": "one periodic stack of amorphous Y₀.₆Ge₀.₄O₁.₇ and 4H-SiC(0001), with two interfaces", "formula": "Y22C120Ge15H24O75Si120", "method": "Quenched from the melt with the learned potential PET-MAD, and partly relaxed in r²SCAN with the channel's inner planes held. The barriers use this stack's line-up, HSE06 edges for the channel, and dielectric-dependent PBE0 edges for the vibrating glass. The channel is two mirrored halves, whose backs are capped with hydrogen and face each other across a gap.", "check_against_measurements": {"summary": "Barriers for holes were compared with 18 photoemission values from three groups, mostly of simple oxides on GaN. A change of insulator within one group's values was 0.63 eV off, against 1.03 eV for predicting no change, but among the metal oxides alone it was hardly better than predicting no change. Barriers for electrons failed the same check (1.6 eV off, no better than no change), and oxynitrides, the interface's own dipole and the other properties are unchecked.", "properties": {"barrier for holes": {"bar": "missed, with an error in a change of 0.63 eV, where 0.5 was allowed and predicting no change gives 1.03", "least_change_taken_as_resolved": "0.65 eV"}}, "failed": {"barrier for electrons": "an error in a change of 1.63 eV, against a bar of 0.50 and 1.60 for predicting no change"}}, "known_limit": "Against 12 measured cases on GaN and SiC, ten of this method's conduction edges were within about 0.8 eV, as often high as low. MgO's was about 3 eV too low, and that of an oxide of Al and Ti 1.5 eV too high. So a change in the barrier for electrons between insulators was no better than predicting none.", "caveats": ["By our own rule, a cell is partly crystallised if its cations' strongest Bragg peak is over half a perfect crystal's. Glassy ones have 0.15 to 0.4 of it, and some lie between.", "The hybrid's gaps of these glasses can miss those of real films by about 2 eV either way. Silica's is 9.9 eV against a measured 8.9 (Afanas'ev and Stesmans, 2000), and MgO's barriers on GaN are 2.3 eV for holes and 0.1 for electrons, against a measured 1.2 and 2.8 (Supardan and colleagues, 2019)."], "quench_ps": 13.8, "partly_crystallised": false, "strongest_bragg_peak_of_the_cations": 0.292, "barriers_ev": {"electrons": 0.243, "holes": 2.378}, "r2scan_gap_at_one_k_point_ev": 2.566, "largest_force_left_ev_angstrom": 0.087, "structure_from_learned_potential": {"lattice_angstrom": [[9.228, 5.328, 0.0], [-9.228, 5.328, 0.0], [0.0, 0.0, 44.917]], "sites_fractional": [["Si", 0.9963, 0.5004, 0.6113], ["Si", 0.1678, 0.8366, 0.6108], ["Si", 0.9977, 0.0083, 0.6131], ["Si", 0.1666, 0.3365, 0.6122], ["Si", 0.3345, 0.6671, 0.6098], ["Si", 0.3395, 0.1685, 0.6096], ["Si", 0.5011, 0.5023, 0.6115], ["Si", 0.6682, 0.8354, 0.6091], ["Si", 0.4932, 0.9956, 0.6087], ["Si", 0.6695, 0.3373, 0.6085], ["Si", 0.8299, 0.6669, 0.6101], ["Si", 0.8277, 0.1609, 0.612], ["C", 0.1652, 0.6662, 0.5973], ["C", 0.3309, 0.9993, 0.5949], ["C", 0.1686, 0.1699, 0.5979], ["C", 0.3332, 0.5007, 0.597], ["C", 0.4987, 0.8326, 0.5955], ["C", 0.503, 0.3379, 0.5958], ["C", 0.6654, 0.6667, 0.5958], ["C", 0.834, 0.0025, 0.5958], ["C", 0.6635, 0.1649, 0.5971], ["C", 0.8355, 0.5034, 0.5955], ["C", 0.9994, 0.8379, 0.5989], ["C", 0.9966, 0.3325, 0.5984], ["Si", 0.1661, 0.6662, 0.5545], ["Si", 0.3325, 0.9997, 0.5536], ["Si", 0.1665, 0.1671, 0.555], ["Si", 0.3333, 0.4999, 0.5545], ["Si", 0.4995, 0.8329, 0.5537], ["Si", 0.5005, 0.3346, 0.554], ["Si", 0.6662, 0.6661, 0.5541], ["Si", 0.8341, 0.0008, 0.5542], ["Si", 0.6662, 0.166, 0.5543], ["Si", 0.834, 0.5008, 0.5538], ["Si", 0.9999, 0.8349, 0.5551], ["Si", 0.9993, 0.333, 0.555], ["C", 0.1667, 0.5, 0.5402], ["C", 0.3333, 0.8333, 0.5402], ["C", 0.1667, 1.0, 0.5402], ["C", 0.3333, 0.3333, 0.5402], ["C", 0.5, 0.6667, 0.5402], ["C", 0.5, 0.1667, 0.5402], ["C", 0.6667, 0.5, 0.5402], ["C", 0.8333, 0.8333, 0.5402], ["C", 0.6667, 1.0, 0.5402], ["C", 0.8333, 0.3333, 0.5402], ["C", 0.0, 0.6667, 0.5402], ["C", 0.0, 0.1667, 0.5402], ["Si", 0.1667, 0.5, 0.498], ["Si", 0.3333, 0.8333, 0.498], ["Si", 0.1667, 1.0, 0.498], ["Si", 0.3333, 0.3333, 0.498], ["Si", 0.5, 0.6667, 0.498], ["Si", 0.5, 0.1667, 0.498], ["Si", 0.6667, 0.5, 0.498], ["Si", 0.8333, 0.8333, 0.498], ["Si", 0.6667, 1.0, 0.498], ["Si", 0.8333, 0.3333, 0.498], ["Si", 0.0, 0.6667, 0.498], ["Si", 0.0, 0.1667, 0.498], ["C", 0.1667, 0.6667, 0.484], ["C", 0.3333, 0.0, 0.484], ["C", 0.1667, 0.1667, 0.484], ["C", 0.3333, 0.5, 0.484], ["C", 0.5, 0.8333, 0.484], ["C", 0.5, 0.3333, 0.484], ["C", 0.6667, 0.6667, 0.484], ["C", 0.8333, 0.0, 0.484], ["C", 0.6667, 0.1667, 0.484], ["C", 0.8333, 0.5, 0.484], ["C", 0.0, 0.8333, 0.484], ["C", 0.0, 0.3333, 0.484], ["Si", 0.1667, 0.6667, 0.4419], ["Si", 0.3333, 0.0, 0.4419], ["Si", 0.1667, 0.1667, 0.4419], ["Si", 0.3333, 0.5, 0.4419], ["Si", 0.5, 0.8333, 0.4419], ["Si", 0.5, 0.3333, 0.4419], ["Si", 0.6667, 0.6667, 0.4419], ["Si", 0.8333, 0.0, 0.4419], ["Si", 0.6667, 0.1667, 0.4419], ["Si", 0.8333, 0.5, 0.4419], ["Si", 0.0, 0.8333, 0.4419], ["Si", 0.0, 0.3333, 0.4419], ["C", 1.0, 0.5, 0.428], ["C", 0.1667, 0.8333, 0.428], ["C", 0.0, 0.0, 0.428], ["C", 0.1667, 0.3333, 0.428], ["C", 0.3333, 0.6667, 0.428], ["C", 0.3333, 0.1667, 0.428], ["C", 0.5, 0.5, 0.428], ["C", 0.6667, 0.8333, 0.428], ["C", 0.5, 1.0, 0.428], ["C", 0.6667, 0.3333, 0.428], ["C", 0.8333, 0.6667, 0.428], ["C", 0.8333, 0.1667, 0.428], ["Si", 1.0, 0.5, 0.3859], ["Si", 0.1667, 0.8333, 0.3859], ["Si", 0.0, 0.0, 0.3859], ["Si", 0.1667, 0.3333, 0.3859], ["Si", 0.3333, 0.6667, 0.3859], ["Si", 0.3333, 0.1667, 0.3859], ["Si", 0.5, 0.5, 0.3859], ["Si", 0.6667, 0.8333, 0.3859], ["Si", 0.5, 1.0, 0.3859], ["Si", 0.6667, 0.3333, 0.3859], ["Si", 0.8333, 0.6667, 0.3859], ["Si", 0.8333, 0.1667, 0.3859], ["C", 0.1667, 0.6667, 0.3718], ["C", 0.3333, 0.0, 0.3718], ["C", 0.1667, 0.1667, 0.3718], ["C", 0.3333, 0.5, 0.3718], ["C", 0.5, 0.8333, 0.3718], ["C", 0.5, 0.3333, 0.3718], ["C", 0.6667, 0.6667, 0.3718], ["C", 0.8333, 0.0, 0.3718], ["C", 0.6667, 0.1667, 0.3718], ["C", 0.8333, 0.5, 0.3718], ["C", 0.0, 0.8333, 0.3718], ["C", 0.0, 0.3333, 0.3718], ["H", 0.1667, 0.6667, 0.348], ["H", 0.3333, 0.0, 0.348], ["H", 0.1667, 0.1667, 0.348], ["H", 0.3333, 0.5, 0.348], ["H", 0.5, 0.8333, 0.348], ["H", 0.5, 0.3333, 0.348], ["H", 0.6667, 0.6667, 0.348], ["H", 0.8333, 0.0, 0.348], ["H", 0.6667, 0.1667, 0.348], ["H", 0.8333, 0.5, 0.348], ["H", 0.0, 0.8333, 0.348], ["H", 0.0, 0.3333, 0.348], ["Si", 0.0056, 0.5078, 0.0012], ["Si", 0.1637, 0.8362, 0.9991], ["Si", 0.9987, 0.9999, 0.0002], ["Si", 0.1667, 0.3343, 0.0002], ["Si", 0.3321, 0.6731, 0.9992], ["Si", 0.3359, 0.1683, 0.002], ["Si", 0.505, 0.5002, 0.0008], ["Si", 0.6632, 0.8341, 0.9985], ["Si", 0.4996, 0.0021, 0.9985], ["Si", 0.6732, 0.3396, 0.0], ["Si", 0.8319, 0.6663, 0.0006], ["Si", 0.8354, 0.1716, 0.999], ["C", 0.1698, 0.674, 0.0147], ["C", 0.3333, 0.0006, 0.0137], ["C", 0.166, 0.1673, 0.0144], ["C", 0.3352, 0.503, 0.0122], ["C", 0.4999, 0.8364, 0.0136], ["C", 0.5034, 0.3346, 0.0144], ["C", 0.6668, 0.6694, 0.014], ["C", 0.8325, 0.0016, 0.0125], ["C", 0.6674, 0.169, 0.0129], ["C", 0.836, 0.5036, 0.015], ["C", 0.9976, 0.8343, 0.0137], ["C", 0.002, 0.3358, 0.0139], ["Si", 0.1677, 0.6685, 0.0562], ["Si", 0.3335, 0.9995, 0.0559], ["Si", 0.166, 0.1665, 0.0564], ["Si", 0.3336, 0.5008, 0.0556], ["Si", 0.4999, 0.834, 0.0556], ["Si", 0.501, 0.3336, 0.0564], ["Si", 0.6666, 0.6674, 0.056], ["Si", 0.8329, 0.0001, 0.0555], ["Si", 0.6666, 0.1669, 0.0555], ["Si", 0.8337, 0.5006, 0.0564], ["Si", 0.9996, 0.8333, 0.056], ["Si", 0.0002, 0.3334, 0.056], ["C", 0.1667, 0.5, 0.0699], ["C", 0.3333, 0.8333, 0.0699], ["C", 0.1667, 1.0, 0.0699], ["C", 0.3333, 0.3333, 0.0699], ["C", 0.5, 0.6667, 0.0699], ["C", 0.5, 0.1667, 0.0699], ["C", 0.6667, 0.5, 0.0699], ["C", 0.8333, 0.8333, 0.0699], ["C", 0.6667, 1.0, 0.0699], ["C", 0.8333, 0.3333, 0.0699], ["C", 0.0, 0.6667, 0.0699], ["C", 0.0, 0.1667, 0.0699], ["Si", 0.1667, 0.5, 0.1121], ["Si", 0.3333, 0.8333, 0.1121], ["Si", 0.1667, 1.0, 0.1121], ["Si", 0.3333, 0.3333, 0.1121], ["Si", 0.5, 0.6667, 0.1121], ["Si", 0.5, 0.1667, 0.1121], ["Si", 0.6667, 0.5, 0.1121], ["Si", 0.8333, 0.8333, 0.1121], ["Si", 0.6667, 1.0, 0.1121], ["Si", 0.8333, 0.3333, 0.1121], ["Si", 0.0, 0.6667, 0.1121], ["Si", 0.0, 0.1667, 0.1121], ["C", 0.1667, 0.6667, 0.1262], ["C", 0.3333, 0.0, 0.1262], ["C", 0.1667, 0.1667, 0.1262], ["C", 0.3333, 0.5, 0.1262], ["C", 0.5, 0.8333, 0.1262], ["C", 0.5, 0.3333, 0.1262], ["C", 0.6667, 0.6667, 0.1262], ["C", 0.8333, 0.0, 0.1262], ["C", 0.6667, 0.1667, 0.1262], ["C", 0.8333, 0.5, 0.1262], ["C", 0.0, 0.8333, 0.1262], ["C", 0.0, 0.3333, 0.1262], ["Si", 0.1667, 0.6667, 0.1682], ["Si", 0.3333, 0.0, 0.1682], ["Si", 0.1667, 0.1667, 0.1682], ["Si", 0.3333, 0.5, 0.1682], ["Si", 0.5, 0.8333, 0.1682], ["Si", 0.5, 0.3333, 0.1682], ["Si", 0.6667, 0.6667, 0.1682], ["Si", 0.8333, 0.0, 0.1682], ["Si", 0.6667, 0.1667, 0.1682], ["Si", 0.8333, 0.5, 0.1682], ["Si", 0.0, 0.8333, 0.1682], ["Si", 0.0, 0.3333, 0.1682], ["C", 1.0, 0.5, 0.1821], ["C", 0.1667, 0.8333, 0.1821], ["C", 0.0, 0.0, 0.1821], ["C", 0.1667, 0.3333, 0.1821], ["C", 0.3333, 0.6667, 0.1821], ["C", 0.3333, 0.1667, 0.1821], ["C", 0.5, 0.5, 0.1821], ["C", 0.6667, 0.8333, 0.1821], ["C", 0.5, 1.0, 0.1821], ["C", 0.6667, 0.3333, 0.1821], ["C", 0.8333, 0.6667, 0.1821], ["C", 0.8333, 0.1667, 0.1821], ["Si", 1.0, 0.5, 0.2242], ["Si", 0.1667, 0.8333, 0.2242], ["Si", 0.0, 0.0, 0.2242], ["Si", 0.1667, 0.3333, 0.2242], ["Si", 0.3333, 0.6667, 0.2242], ["Si", 0.3333, 0.1667, 0.2242], ["Si", 0.5, 0.5, 0.2242], ["Si", 0.6667, 0.8333, 0.2242], ["Si", 0.5, 1.0, 0.2242], ["Si", 0.6667, 0.3333, 0.2242], ["Si", 0.8333, 0.6667, 0.2242], ["Si", 0.8333, 0.1667, 0.2242], ["C", 0.1667, 0.6667, 0.2383], ["C", 0.3333, 0.0, 0.2383], ["C", 0.1667, 0.1667, 0.2383], ["C", 0.3333, 0.5, 0.2383], ["C", 0.5, 0.8333, 0.2383], ["C", 0.5, 0.3333, 0.2383], ["C", 0.6667, 0.6667, 0.2383], ["C", 0.8333, 0.0, 0.2383], ["C", 0.6667, 0.1667, 0.2383], ["C", 0.8333, 0.5, 0.2383], ["C", 0.0, 0.8333, 0.2383], ["C", 0.0, 0.3333, 0.2383], ["H", 0.1667, 0.6667, 0.2621], ["H", 0.3333, 0.0, 0.2621], ["H", 0.1667, 0.1667, 0.2621], ["H", 0.3333, 0.5, 0.2621], ["H", 0.5, 0.8333, 0.2621], ["H", 0.5, 0.3333, 0.2621], ["H", 0.6667, 0.6667, 0.2621], ["H", 0.8333, 0.0, 0.2621], ["H", 0.6667, 0.1667, 0.2621], ["H", 0.8333, 0.5, 0.2621], ["H", 0.0, 0.8333, 0.2621], ["H", 0.0, 0.3333, 0.2621], ["O", 0.0199, 0.5198, 0.9661], ["O", 0.918, 0.8088, 0.8707], ["Y", 0.8351, 0.1393, 0.8615], ["Ge", 0.8321, 0.5165, 0.6671], ["O", 0.9598, 0.0948, 0.7584], ["O", 0.8119, 0.986, 0.8992], ["Y", 0.862, 0.2391, 0.7463], ["Y", 0.5556, 0.7007, 0.6789], ["Y", 0.2489, 0.4558, 0.8608], ["Ge", 0.9096, 0.0963, 0.677], ["Ge", 0.5212, 0.5241, 0.8199], ["O", 0.2563, 0.6691, 0.8634], ["Y", 0.3501, 0.0685, 0.839], ["O", 0.4842, 0.8783, 0.6927], ["O", 0.0631, 0.4518, 0.8934], ["O", 0.6509, 0.8315, 0.9622], ["O", 0.6917, 0.3621, 0.9637], ["O", 0.4791, 0.8061, 0.9052], ["O", 0.1534, 0.8427, 0.9629], ["O", 0.598, 0.9151, 0.8525], ["O", 0.6994, 0.3976, 0.6968], ["Y", 0.9094, 0.3776, 0.9317], ["O", 0.0385, 0.3529, 0.7855], ["O", 0.3492, 0.4415, 0.9026], ["Ge", 0.3207, 0.8176, 0.6662], ["Ge", 0.661, 0.2022, 0.8018], ["Ge", 0.9604, 0.8952, 0.8353], ["O", 0.0134, 0.0077, 0.962], ["O", 0.4328, 0.2684, 0.8656], ["O", 0.0621, 0.9327, 0.7367], ["O", 0.4819, 0.1698, 0.799], ["O", 0.369, 0.1747, 0.645], ["O", 0.1666, 0.3172, 0.9627], ["Y", 0.5184, 0.8266, 0.8005], ["Y", 0.4706, 0.6337, 0.9342], ["Ge", 0.1363, 0.5286, 0.7716], ["O", 0.4956, 0.5041, 0.6482], ["O", 0.3391, 0.6751, 0.6477], ["O", 0.0857, 0.6538, 0.7822], ["Y", 0.5713, 0.1666, 0.6782], ["O", 0.6542, 0.6475, 0.7177], ["Ge", 0.3821, 0.2963, 0.9004], ["O", 0.1127, 0.179, 0.6994], ["O", 0.6703, 0.8356, 0.6445], ["O", 0.913, 0.7918, 0.8035], ["O", 0.2108, 0.1485, 0.9125], ["O", 0.4019, 0.1737, 0.7028], ["O", 0.8147, 0.6475, 0.6465], ["Y", 0.3091, 0.8505, 0.9314], ["O", 0.2575, 0.2346, 0.7571], ["O", 0.6598, 0.4929, 0.8316], ["O", 0.6777, 0.652, 0.9152], ["Y", 0.6954, 0.3815, 0.8732], ["O", 0.1836, 0.8378, 0.6473], ["O", 0.9329, 0.5483, 0.8512], ["O", 0.5848, 0.6471, 0.7896], ["O", 0.5761, 0.8289, 0.7493], ["O", 0.7732, 0.3487, 0.7786], ["Y", 0.1291, 0.4691, 0.6872], ["O", 0.5495, 0.349, 0.9166], ["Ge", 0.4191, 0.8529, 0.8653], ["O", 0.9228, 0.2529, 0.6983], ["O", 0.4939, 0.9979, 0.9618], ["O", 0.17, 0.3478, 0.6488], ["Y", 0.8658, 0.5721, 0.8016], ["Y", 0.6937, 0.7905, 0.873], ["Ge", 0.0733, 0.6067, 0.8767], ["O", 0.8222, 0.6595, 0.9638], ["O", 0.0602, 0.266, 0.8458], ["O", 0.3313, 0.6822, 0.9625], ["Y", 0.1177, 0.2141, 0.8029], ["Y", 0.9355, 0.7774, 0.9208], ["O", 0.8105, 0.1425, 0.6486], ["O", 0.9922, 0.0313, 0.6494], ["O", 0.1391, 0.038, 0.8294], ["O", 0.6801, 0.0589, 0.7884], ["Ge", 0.106, 0.1137, 0.7349], ["O", 0.5229, 0.4973, 0.9639], ["O", 0.8244, 0.5221, 0.9147], ["O", 0.0617, 0.4872, 0.7349], ["O", 0.7053, 0.2338, 0.8397], ["O", 0.3487, 0.5026, 0.7036], ["O", 0.1044, 0.7366, 0.904], ["O", 0.3216, 0.6053, 0.7767], ["O", 0.3383, 0.3838, 0.8167], ["Y", 0.6802, 0.0189, 0.9302], ["O", 0.3285, 0.1712, 0.9654], ["O", 0.2072, 0.7094, 0.6956], ["O", 0.9829, 0.5032, 0.6496], ["O", 0.8362, 0.1792, 0.9625], ["Ge", 0.7311, 0.5318, 0.725], ["O", 0.8411, 0.9628, 0.8352], ["Y", 0.0941, 0.7428, 0.7336], ["Y", 0.8119, 0.8446, 0.7455], ["Ge", 0.5046, 0.926, 0.7311], ["O", 0.9081, 0.6279, 0.7004], ["O", 0.3503, 0.9139, 0.7477], ["Ge", 0.6771, 0.4997, 0.9405], ["O", 0.5709, 0.4112, 0.7473], ["O", 0.746, 0.2159, 0.9001], ["O", 0.376, 0.884, 0.8269], ["O", 0.3758, 0.9715, 0.8842], ["O", 0.6201, 0.1193, 0.7283], ["O", 0.8102, 0.9535, 0.7027], ["O", 0.4718, 0.9795, 0.6454], ["Ge", 0.1741, 0.1638, 0.9499], ["Y", 0.4378, 0.173, 0.7491], ["O", 0.4905, 0.6256, 0.8474], ["Y", 0.443, 0.5257, 0.7483], ["Y", 0.3292, 0.3028, 0.676], ["O", 0.6912, 0.349, 0.6451], ["O", 0.8497, 0.644, 0.7538]]}, "structure_after_r2scan": {"lattice_angstrom": [[9.228, 5.328, 0.0], [-9.228, 5.328, 0.0], [0.0, 0.0, 44.917]], "sites_fractional": [["Si", 0.9971, 0.4985, 0.6109], ["Si", 0.1686, 0.8345, 0.6107], ["Si", 0.9975, 0.0052, 0.612], ["Si", 0.1672, 0.3336, 0.6121], ["Si", 0.3347, 0.6657, 0.6095], ["Si", 0.3321, 0.1642, 0.6084], ["Si", 0.5003, 0.4992, 0.6111], ["Si", 0.6671, 0.8333, 0.6089], ["Si", 0.4931, 0.9959, 0.6088], ["Si", 0.668, 0.3349, 0.6094], ["Si", 0.8295, 0.6644, 0.6101], ["Si", 0.828, 0.1589, 0.6117], ["C", 0.1652, 0.6643, 0.597], ["C", 0.3305, 0.9975, 0.5946], ["C", 0.1649, 0.1676, 0.5964], ["C", 0.3331, 0.4991, 0.5969], ["C", 0.4984, 0.8323, 0.5955], ["C", 0.5013, 0.3341, 0.5961], ["C", 0.6653, 0.6649, 0.5959], ["C", 0.8327, 1.0, 0.5956], ["C", 0.664, 0.1643, 0.5973], ["C", 0.8344, 0.5006, 0.5957], ["C", 0.9992, 0.8351, 0.5987], ["C", 0.9969, 0.3307, 0.5984], ["Si", 0.1662, 0.6659, 0.5544], ["Si", 0.3325, 0.9992, 0.5535], ["Si", 0.1657, 0.1669, 0.5545], ["Si", 0.3333, 0.4996, 0.5545], ["Si", 0.4995, 0.833, 0.5538], ["Si", 0.5006, 0.3341, 0.5542], ["Si", 0.6662, 0.6659, 0.5541], ["Si", 0.8337, 0.0004, 0.5541], ["Si", 0.6661, 0.1659, 0.5544], ["Si", 0.8337, 0.5002, 0.5539], ["Si", 0.0, 0.8343, 0.5551], ["Si", 0.9994, 0.3325, 0.555], ["C", 0.1667, 0.5, 0.5402], ["C", 0.3333, 0.8333, 0.5402], ["C", 0.1667, 1.0, 0.5402], ["C", 0.3333, 0.3333, 0.5402], ["C", 0.5, 0.6667, 0.5402], ["C", 0.5, 0.1667, 0.5402], ["C", 0.6667, 0.5, 0.5402], ["C", 0.8333, 0.8333, 0.5402], ["C", 0.6667, 1.0, 0.5402], ["C", 0.8333, 0.3333, 0.5402], ["C", 0.0, 0.6667, 0.5402], ["C", 0.0, 0.1667, 0.5402], ["Si", 0.1667, 0.5, 0.498], ["Si", 0.3333, 0.8333, 0.498], ["Si", 0.1667, 1.0, 0.498], ["Si", 0.3333, 0.3333, 0.498], ["Si", 0.5, 0.6667, 0.498], ["Si", 0.5, 0.1667, 0.498], ["Si", 0.6667, 0.5, 0.498], ["Si", 0.8333, 0.8333, 0.498], ["Si", 0.6667, 1.0, 0.498], ["Si", 0.8333, 0.3333, 0.498], ["Si", 0.0, 0.6667, 0.498], ["Si", 0.0, 0.1667, 0.498], ["C", 0.1667, 0.6667, 0.484], ["C", 0.3333, 0.0, 0.484], ["C", 0.1667, 0.1667, 0.484], ["C", 0.3333, 0.5, 0.484], ["C", 0.5, 0.8333, 0.484], ["C", 0.5, 0.3333, 0.484], ["C", 0.6667, 0.6667, 0.484], ["C", 0.8333, 0.0, 0.484], ["C", 0.6667, 0.1667, 0.484], ["C", 0.8333, 0.5, 0.484], ["C", 0.0, 0.8333, 0.484], ["C", 0.0, 0.3333, 0.484], ["Si", 0.1667, 0.6667, 0.4419], ["Si", 0.3333, 0.0, 0.4419], ["Si", 0.1667, 0.1667, 0.4419], ["Si", 0.3333, 0.5, 0.4419], ["Si", 0.5, 0.8333, 0.4419], ["Si", 0.5, 0.3333, 0.4419], ["Si", 0.6667, 0.6667, 0.4419], ["Si", 0.8333, 0.0, 0.4419], ["Si", 0.6667, 0.1667, 0.4419], ["Si", 0.8333, 0.5, 0.4419], ["Si", 0.0, 0.8333, 0.4419], ["Si", 0.0, 0.3333, 0.4419], ["C", 1.0, 0.5, 0.428], ["C", 0.1667, 0.8333, 0.428], ["C", 0.0, 0.0, 0.428], ["C", 0.1667, 0.3333, 0.428], ["C", 0.3333, 0.6667, 0.428], ["C", 0.3333, 0.1667, 0.428], ["C", 0.5, 0.5, 0.428], ["C", 0.6667, 0.8333, 0.428], ["C", 0.5, 1.0, 0.428], ["C", 0.6667, 0.3333, 0.428], ["C", 0.8333, 0.6667, 0.428], ["C", 0.8333, 0.1667, 0.428], ["Si", 1.0, 0.5, 0.3859], ["Si", 0.1667, 0.8333, 0.3859], ["Si", 0.0, 0.0, 0.3859], ["Si", 0.1667, 0.3333, 0.3859], ["Si", 0.3333, 0.6667, 0.3859], ["Si", 0.3333, 0.1667, 0.3859], ["Si", 0.5, 0.5, 0.3859], ["Si", 0.6667, 0.8333, 0.3859], ["Si", 0.5, 1.0, 0.3859], ["Si", 0.6667, 0.3333, 0.3859], ["Si", 0.8333, 0.6667, 0.3859], ["Si", 0.8333, 0.1667, 0.3859], ["C", 0.1667, 0.6667, 0.3718], ["C", 0.3333, 0.0, 0.3718], ["C", 0.1667, 0.1667, 0.3718], ["C", 0.3333, 0.5, 0.3718], ["C", 0.5, 0.8333, 0.3718], ["C", 0.5, 0.3333, 0.3718], ["C", 0.6667, 0.6667, 0.3718], ["C", 0.8333, 0.0, 0.3718], ["C", 0.6667, 0.1667, 0.3718], ["C", 0.8333, 0.5, 0.3718], ["C", 0.0, 0.8333, 0.3718], ["C", 0.0, 0.3333, 0.3718], ["H", 0.1667, 0.6667, 0.348], ["H", 0.3333, 0.0, 0.348], ["H", 0.1667, 0.1667, 0.348], ["H", 0.3333, 0.5, 0.348], ["H", 0.5, 0.8333, 0.348], ["H", 0.5, 0.3333, 0.348], ["H", 0.6667, 0.6667, 0.348], ["H", 0.8333, 0.0, 0.348], ["H", 0.6667, 0.1667, 0.348], ["H", 0.8333, 0.5, 0.348], ["H", 0.0, 0.8333, 0.348], ["H", 0.0, 0.3333, 0.348], ["Si", 0.0044, 0.5057, 0.0008], ["Si", 0.1632, 0.8339, 0.9986], ["Si", 0.9983, 0.9979, 0.0002], ["Si", 0.1662, 0.3324, 0.9999], ["Si", 0.332, 0.6706, 0.999], ["Si", 0.336, 0.1666, 0.0018], ["Si", 0.5047, 0.4973, 0.0007], ["Si", 0.6628, 0.8309, 0.9986], ["Si", 0.4999, 0.9999, 0.9984], ["Si", 0.6726, 0.3366, 0.0003], ["Si", 0.8314, 0.6636, 0.0007], ["Si", 0.835, 0.1687, 0.9991], ["C", 0.1692, 0.6716, 0.0143], ["C", 0.3331, 0.9987, 0.0134], ["C", 0.1661, 0.1657, 0.0142], ["C", 0.335, 0.5008, 0.0119], ["C", 0.4998, 0.8341, 0.0135], ["C", 0.5029, 0.3322, 0.0145], ["C", 0.6665, 0.6669, 0.014], ["C", 0.8323, 0.9992, 0.0125], ["C", 0.6673, 0.1667, 0.013], ["C", 0.8356, 0.5015, 0.0151], ["C", 0.9976, 0.8324, 0.0134], ["C", 0.0016, 0.3343, 0.0136], ["Si", 0.1676, 0.6683, 0.0559], ["Si", 0.3334, 0.999, 0.0557], ["Si", 0.166, 0.1662, 0.0562], ["Si", 0.3336, 0.5004, 0.0554], ["Si", 0.4997, 0.8335, 0.0555], ["Si", 0.5009, 0.3331, 0.0564], ["Si", 0.6665, 0.6669, 0.056], ["Si", 0.8328, 0.9995, 0.0555], ["Si", 0.6666, 0.1664, 0.0555], ["Si", 0.8337, 0.5003, 0.0564], ["Si", 0.9995, 0.8328, 0.0559], ["Si", 0.0001, 0.3332, 0.0558], ["C", 0.1667, 0.5, 0.0699], ["C", 0.3333, 0.8333, 0.0699], ["C", 0.1667, 1.0, 0.0699], ["C", 0.3333, 0.3333, 0.0699], ["C", 0.5, 0.6667, 0.0699], ["C", 0.5, 0.1667, 0.0699], ["C", 0.6667, 0.5, 0.0699], ["C", 0.8333, 0.8333, 0.0699], ["C", 0.6667, 1.0, 0.0699], ["C", 0.8333, 0.3333, 0.0699], ["C", 0.0, 0.6667, 0.0699], ["C", 0.0, 0.1667, 0.0699], ["Si", 0.1667, 0.5, 0.1121], ["Si", 0.3333, 0.8333, 0.1121], ["Si", 0.1667, 1.0, 0.1121], ["Si", 0.3333, 0.3333, 0.1121], ["Si", 0.5, 0.6667, 0.1121], ["Si", 0.5, 0.1667, 0.1121], ["Si", 0.6667, 0.5, 0.1121], ["Si", 0.8333, 0.8333, 0.1121], ["Si", 0.6667, 1.0, 0.1121], ["Si", 0.8333, 0.3333, 0.1121], ["Si", 0.0, 0.6667, 0.1121], ["Si", 0.0, 0.1667, 0.1121], ["C", 0.1667, 0.6667, 0.1262], ["C", 0.3333, 0.0, 0.1262], ["C", 0.1667, 0.1667, 0.1262], ["C", 0.3333, 0.5, 0.1262], ["C", 0.5, 0.8333, 0.1262], ["C", 0.5, 0.3333, 0.1262], ["C", 0.6667, 0.6667, 0.1262], ["C", 0.8333, 0.0, 0.1262], ["C", 0.6667, 0.1667, 0.1262], ["C", 0.8333, 0.5, 0.1262], ["C", 0.0, 0.8333, 0.1262], ["C", 0.0, 0.3333, 0.1262], ["Si", 0.1667, 0.6667, 0.1682], ["Si", 0.3333, 0.0, 0.1682], ["Si", 0.1667, 0.1667, 0.1682], ["Si", 0.3333, 0.5, 0.1682], ["Si", 0.5, 0.8333, 0.1682], ["Si", 0.5, 0.3333, 0.1682], ["Si", 0.6667, 0.6667, 0.1682], ["Si", 0.8333, 0.0, 0.1682], ["Si", 0.6667, 0.1667, 0.1682], ["Si", 0.8333, 0.5, 0.1682], ["Si", 0.0, 0.8333, 0.1682], ["Si", 0.0, 0.3333, 0.1682], ["C", 1.0, 0.5, 0.1821], ["C", 0.1667, 0.8333, 0.1821], ["C", 0.0, 0.0, 0.1821], ["C", 0.1667, 0.3333, 0.1821], ["C", 0.3333, 0.6667, 0.1821], ["C", 0.3333, 0.1667, 0.1821], ["C", 0.5, 0.5, 0.1821], ["C", 0.6667, 0.8333, 0.1821], ["C", 0.5, 1.0, 0.1821], ["C", 0.6667, 0.3333, 0.1821], ["C", 0.8333, 0.6667, 0.1821], ["C", 0.8333, 0.1667, 0.1821], ["Si", 1.0, 0.5, 0.2242], ["Si", 0.1667, 0.8333, 0.2242], ["Si", 0.0, 0.0, 0.2242], ["Si", 0.1667, 0.3333, 0.2242], ["Si", 0.3333, 0.6667, 0.2242], ["Si", 0.3333, 0.1667, 0.2242], ["Si", 0.5, 0.5, 0.2242], ["Si", 0.6667, 0.8333, 0.2242], ["Si", 0.5, 1.0, 0.2242], ["Si", 0.6667, 0.3333, 0.2242], ["Si", 0.8333, 0.6667, 0.2242], ["Si", 0.8333, 0.1667, 0.2242], ["C", 0.1667, 0.6667, 0.2383], ["C", 0.3333, 0.0, 0.2383], ["C", 0.1667, 0.1667, 0.2383], ["C", 0.3333, 0.5, 0.2383], ["C", 0.5, 0.8333, 0.2383], ["C", 0.5, 0.3333, 0.2383], ["C", 0.6667, 0.6667, 0.2383], ["C", 0.8333, 0.0, 0.2383], ["C", 0.6667, 0.1667, 0.2383], ["C", 0.8333, 0.5, 0.2383], ["C", 0.0, 0.8333, 0.2383], ["C", 0.0, 0.3333, 0.2383], ["H", 0.1667, 0.6667, 0.2621], ["H", 0.3333, 0.0, 0.2621], ["H", 0.1667, 0.1667, 0.2621], ["H", 0.3333, 0.5, 0.2621], ["H", 0.5, 0.8333, 0.2621], ["H", 0.5, 0.3333, 0.2621], ["H", 0.6667, 0.6667, 0.2621], ["H", 0.8333, 0.0, 0.2621], ["H", 0.6667, 0.1667, 0.2621], ["H", 0.8333, 0.5, 0.2621], ["H", 0.0, 0.8333, 0.2621], ["H", 0.0, 0.3333, 0.2621], ["O", 0.0171, 0.5183, 0.9656], ["O", 0.925, 0.7988, 0.8724], ["Y", 0.8371, 0.1262, 0.8616], ["Ge", 0.8409, 0.5159, 0.6672], ["O", 0.9651, 0.0834, 0.7576], ["O", 0.8131, 0.9766, 0.8994], ["Y", 0.8747, 0.2337, 0.7465], ["Y", 0.5606, 0.6919, 0.6781], ["Y", 0.252, 0.4437, 0.8596], ["Ge", 0.9184, 0.0894, 0.6764], ["Ge", 0.5272, 0.5111, 0.8197], ["O", 0.2596, 0.6571, 0.8628], ["Y", 0.3624, 0.0612, 0.8382], ["O", 0.4944, 0.8751, 0.6922], ["O", 0.0679, 0.4376, 0.8935], ["O", 0.6502, 0.8246, 0.9622], ["O", 0.6904, 0.3555, 0.9639], ["O", 0.4798, 0.7963, 0.9052], ["O", 0.1531, 0.8391, 0.9621], ["O", 0.6045, 0.9039, 0.8533], ["O", 0.7383, 0.3871, 0.6993], ["Y", 0.9142, 0.3695, 0.932], ["O", 0.0536, 0.3418, 0.7842], ["O", 0.3549, 0.4357, 0.9015], ["Ge", 0.327, 0.819, 0.6661], ["Ge", 0.6651, 0.1863, 0.8016], ["Ge", 0.9705, 0.8843, 0.8369], ["O", 0.0131, 0.0052, 0.962], ["O", 0.4349, 0.2569, 0.8659], ["O", 0.0664, 0.9212, 0.7361], ["O", 0.4877, 0.1559, 0.7968], ["O", 0.3357, 0.1594, 0.6436], ["O", 0.1652, 0.3144, 0.9621], ["Y", 0.5277, 0.8114, 0.8016], ["Y", 0.4699, 0.6252, 0.9346], ["Ge", 0.1461, 0.5196, 0.7715], ["O", 0.4969, 0.4982, 0.6479], ["O", 0.3417, 0.6739, 0.6474], ["O", 0.091, 0.6405, 0.7823], ["Y", 0.6206, 0.1571, 0.6795], ["O", 0.6597, 0.6329, 0.7164], ["Ge", 0.3843, 0.2879, 0.9005], ["O", 0.1195, 0.1654, 0.6984], ["O", 0.6689, 0.8331, 0.6444], ["O", 0.9281, 0.7802, 0.8055], ["O", 0.2098, 0.1445, 0.9124], ["O", 0.4378, 0.1707, 0.6996], ["O", 0.8143, 0.6422, 0.6466], ["Y", 0.3138, 0.8463, 0.9317], ["O", 0.2664, 0.2208, 0.7551], ["O", 0.665, 0.4815, 0.8325], ["O", 0.6774, 0.6408, 0.9154], ["Y", 0.6978, 0.3682, 0.8739], ["O", 0.187, 0.8327, 0.647], ["O", 0.937, 0.5336, 0.8518], ["O", 0.5934, 0.6306, 0.7889], ["O", 0.5804, 0.8117, 0.7485], ["O", 0.7836, 0.3352, 0.7795], ["Y", 0.1402, 0.4666, 0.6862], ["O", 0.5509, 0.3396, 0.9168], ["Ge", 0.4241, 0.8417, 0.8656], ["O", 0.9282, 0.2428, 0.6977], ["O", 0.4964, 0.9945, 0.9617], ["O", 0.1737, 0.3424, 0.6487], ["Y", 0.8724, 0.5603, 0.8022], ["Y", 0.6998, 0.779, 0.8738], ["Ge", 0.0782, 0.593, 0.8771], ["O", 0.8205, 0.6528, 0.9639], ["O", 0.0628, 0.2546, 0.8444], ["O", 0.3318, 0.6781, 0.9623], ["Y", 0.1237, 0.1983, 0.8027], ["Y", 0.9436, 0.764, 0.9222], ["O", 0.8106, 0.1378, 0.6486], ["O", 0.9917, 0.0251, 0.6482], ["O", 0.1487, 0.0281, 0.8304], ["O", 0.6863, 0.0425, 0.7894], ["Ge", 0.1102, 0.102, 0.7341], ["O", 0.5221, 0.4909, 0.9639], ["O", 0.8257, 0.5116, 0.9151], ["O", 0.0715, 0.4807, 0.7345], ["O", 0.6989, 0.2154, 0.84], ["O", 0.355, 0.4978, 0.7035], ["O", 0.1095, 0.7212, 0.9047], ["O", 0.3316, 0.598, 0.7763], ["O", 0.3447, 0.3694, 0.8162], ["Y", 0.6833, 0.0109, 0.9307], ["O", 0.3282, 0.1691, 0.9651], ["O", 0.2145, 0.7065, 0.6952], ["O", 0.9867, 0.5, 0.6492], ["O", 0.837, 0.1733, 0.9625], ["Ge", 0.7419, 0.5213, 0.7251], ["O", 0.8479, 0.9487, 0.836], ["Y", 0.1004, 0.7328, 0.7337], ["Y", 0.8177, 0.8331, 0.7431], ["Ge", 0.511, 0.9122, 0.7312], ["O", 0.9136, 0.6346, 0.6995], ["O", 0.356, 0.9038, 0.7463], ["Ge", 0.677, 0.4917, 0.9407], ["O", 0.5786, 0.3988, 0.7456], ["O", 0.7508, 0.2077, 0.9], ["O", 0.3857, 0.8733, 0.8268], ["O", 0.3786, 0.9612, 0.8837], ["O", 0.6343, 0.1044, 0.7298], ["O", 0.8155, 0.9441, 0.7015], ["O", 0.4751, 0.9834, 0.6459], ["Ge", 0.1734, 0.1604, 0.9499], ["Y", 0.4462, 0.1608, 0.7466], ["O", 0.496, 0.6187, 0.8456], ["Y", 0.4521, 0.5166, 0.7478], ["Y", 0.3436, 0.2943, 0.6765], ["O", 0.6902, 0.3464, 0.6463], ["O", 0.8567, 0.6326, 0.7541]]}, "definitions": "The barrier for holes is the channel's valence edge less the insulator's, and that for electrons is the insulator's conduction edge less the channel's. By our own rule, the glass's valence edge passes over one filled level for every 20 anions, which in oxides usually puts it 0.2 to 0.7 eV under the highest, and with nitrogen can put it further. Its conduction edge passes over up to as many empty levels that are spread over fewer than ten atoms.", "run_times": ["r²SCAN and HSE06 on the channel's crystal (8 atoms): 8 s on 16 vCPUs (Intel Xeon).", "melt, quench and vibrations of the glass with PET-MAD, 6 runs (108 atoms): 858 to 2,234 s each on 4 vCPUs (AMD EPYC, Intel Xeon).", "r²SCAN relaxation of the glass in the DFT code, 6 runs (108 atoms): 226 to 385 s each on 16 vCPUs (AMD EPYC, Intel Xeon).", "levels of the glass in the DFT code, once with HSE06 and twice with dielectric-dependent PBE0, 6 runs (108 atoms): 315 to 548 s each on 16 vCPUs (AMD EPYC).", "melt and quench of the insulator on the channel with PET-MAD, 10 runs (280 atoms): 700 to 2,148 s each on 16 vCPUs (AMD EPYC, Intel Xeon).", "r²SCAN relaxation of the stack in the DFT code, 10 runs (376 atoms): 176 to 709 s each on 16 vCPUs (AMD EPYC, Intel Xeon)."]}